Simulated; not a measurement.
{"formula": "Pt5ZnAs", "space_group": "P4/mmm", "property": "Raman spectrum", "method": {"name": "harmonic modes at Γ, from force constants by perturbation theory in r²SCAN", "program": "The DFT code, with our own scripts for the modes and their symmetries", "known_error": "In our tests on 8 metals, half of 23 measured Raman lines were met within 2.1%, but three were 13 to 15% off."}, "notes": ["The lines' areas aren't calculated.", "The k-points can move a metal's low modes far: in our tests a denser mesh raised one by half in one metal, and made a large imaginary one real in another.", "The values leave out spin–orbit coupling."], "caution": "Some of these results are doubtful; see the notes after them.", "structure": {"cell": {"a": 3.922, "c": 7.13}, "sites": [["Pt", "1a", 0, 0, 0], ["Pt", "4i", 0, 0.5, 0.2761], ["Zn", "1c", 0.5, 0.5, 0], ["As", "1b", 0, 0, 0.5]], "relaxed_in": "r²SCAN", "starting_structure": "a calculated one from the Materials Project"}, "values": {"lines_allowed_by_symmetry": 4, "strongest_line_cm-1": null, "strongest_line_percent_of_area": null, "strongest_line_efficiency_1e-9_per_cm_per_sr": null, "total_efficiency_1e-9_per_cm_per_sr": null, "lines": [{"frequency_cm-1": 64, "symmetry": "Eg", "kinetic_energy_and_motion": "Pt 100%"}, {"frequency_cm-1": 99, "symmetry": "B1g", "kinetic_energy_and_motion": "Pt 100%"}, {"frequency_cm-1": 107, "symmetry": "A1g", "kinetic_energy_and_motion": "Pt 100%"}, {"frequency_cm-1": 171, "symmetry": "Eg", "kinetic_energy_and_motion": "Pt 100%"}], "optical_modes_by_where_symmetry_allows_them": {"Raman": "A1g + B1g + 2Eg", "infrared": "3A2u + 4Eu", "neither Raman nor infrared": "B2u"}}, "ground_state": {"method": "r²SCAN", "program": "dft", "energy_above_hull_meV_per_atom": 0, "magnetic_order": "none"}, "notes_on_the_results": {"notes": ["In r²SCAN the crystal has no gap, so any laser would be in resonance.", "A separate calculation of its harmonic spectrum, by frozen waves, found no imaginary mode at its own wavevectors."]}, "run_times": {"this_property": ["r²SCAN DFPT Γ-point phonons with their ground state (7 atoms, 810 k-points): 8.8 min on 16 vCPUs (AMD EPYC)."]}}